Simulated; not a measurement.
{"formula": "SbP3O9", "space_group": "Cc", "property": "spin–orbit splittings at the band edges", "method": {"name": "r²SCAN with spin–orbit coupling", "program": "dft", "known_error": "In our tests on 11 semiconductors with no atom heavier than tellurium, r²SCAN's split-off energies were typically 5% under the measured ones (in Carrier and Wei, arXiv:cond-mat/0403409), while its gaps are usually too narrow, and its spin splittings have had only one test against measurement (Sakano et al., arXiv:1205.3005)."}, "notes": ["The bands, and so the gap, were made self-consistent with spin–orbit coupling, with no atom moved.", "Coordinates of k are in the reciprocal axes of the conventional cell.", "The remaining notes are on the crystal's structure and ground state.", "The gap in r²SCAN is typically 20 to 30% too narrow, by our tests."], "caution": "The crystal's structure or ground state is in some doubt; see the notes after the results.", "structure": {"cell": {"a": 13.938, "b": 6.595, "c": 10.267, "beta": 124.76}, "sites": [["Sb", "4a", 0, 0.2667, 0], ["P", "4a", 0.17, 0.1424, 0.8796], ["P", "4a", 0.2449, 0.4263, 0.736], ["P", "4a", 0.3437, 0.0611, 0.6758], ["O", "4a", 0.0614, 0.2432, 0.8481], ["O", "4a", 0.1601, 0.0357, 0.2872], ["O", "4a", 0.1215, 0.5066, 0.1158], ["O", "4a", 0.2504, 0.3171, 0.8776], ["O", "4a", 0.2647, 0.2514, 0.6465], ["O", "4a", 0.248, 0.1035, 0.0682], ["O", "4a", 0.3408, 0.5755, 0.8029], ["O", "4a", 0.402, 0.0038, 0.3461], ["O", "4a", 0.42, 0.1045, 0.6219]], "relaxed_in": "r²SCAN", "starting_structure": "a calculated one from the Alexandria database"}, "values": {"r²SCAN_gap_without_the_coupling_eV": 5.17, "r²SCAN_gap_with_the_coupling_eV": 5.09, "valence_top_at": "near k = (0.04, 0.37, 0)", "conduction_bottom_at": "near k = (0.83, 0, 0)", "valence_spin_splitting_meV": 1, "conduction_spin_splitting_meV": 22, "conduction_spin_splitting_coefficient_α_eV_Å": 0.13}, "ground_state": {"method": "r²SCAN", "program": "dft", "energy_above_hull_meV_per_atom": 0, "magnetic_order": "none"}, "notes_on_the_results": {"notes": ["Without the coupling, neither edge is a threefold level that lies clear of the other bands, so no split-off energy is given.", "Spins at the valence edge: the band's two branches lie within 1 meV of each other. The edge is a valley away from the k-points at which time reversal makes them meet, so it has no linear coefficient.", "Spins at the conduction edge: the band's two branches lie 22 meV apart. The edge lies 0.091 Å⁻¹ from the zone-boundary point k = (1, 0, 0), where time reversal makes them meet, and 5.5 meV lower than the band there. Near that point they part by 2αk, with a linear coefficient α of 0.13 eV Å roughly along [3 0 2] and next to nothing across it. The spins keep mostly to one axis, along [0 1 0]. Their component along it makes up 98% of their squared length, with each direction of k weighted by its splitting squared. Rashba's pattern makes up 38% of the spins' squared length, with the same weights.", "The remaining notes are on the crystal's structure and ground state.", "The crystal's relaxation moved far from the starting structure."]}, "run_times": {"this_property": ["r²SCAN+SOC single point with band energies (26 atoms, 30 k-points, with a search for the band edges over many further k-points): 1.8 min on 16 vCPUs (AMD EPYC)."]}}